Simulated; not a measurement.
{"series": "Core levels after a step on bare Mo(110): HY dissociates at a bond to H", "what_changes": "the molecule HY", "about": "These values are gathered from the members' own records, and the series may have further members that aren't given here. A pair of members is compared in the methods that have both. The methods disagree on it if two put it in opposite orders, each by more than any stated margin, and it's otherwise too close to tell if one is within that margin. Signs are counted likewise. A percentage is null where the mean size is within the margin. Agreement between methods doesn't show that they're right.", "quantities": [{"quantity": "C 1s binding energy from the Fermi level, in eV", "methods_and_checks": ["Plane-wave PAW DFT in VASP 6.6.1, as the difference of total energies with and without a core hole, corrected on a surface for the hole's periodic images. Each functional takes the same structure, which r²SCAN+rVV10 in our DFT code relaxed, mostly from a learned potential's proposal. Each element's binding energies are tied to one measured line, so the functionals' agreement on their size shows little, and it's their changes between members that test them. The runs have a frozen core, and on our test molecules r²SCAN's 2p shifts of Al, Si, P and S were on average 6 to 7% larger than all-electron PySCF's, by up to 0.6 eV, and some metals' were off by as large a share or more. A small shift whose initial- and final-state parts nearly cancel can be off by a larger one. A member with unlike atoms of an element gives the sort that its note names. Unless the quantity names an element, that atom can be of another element from one member to the next, as the one that binds comes first. Outside metals each face has its own zero, its vacuum level, so a change of binding energy between faces includes that of their potentials, and spectra wouldn't show it as it stands. Members can differ in their site and coverage, and their own records have the known errors."], "members": [{"member": "EtSH", "note": "1s of C in C2H5S, bonded to 2 H, C and S; its sort is unchecked against measurements", "r²SCAN": 284.96, "RPBE": 284.95, "PBEsol": 284.97}, {"member": "aniline", "note": "1s of C in C6H6N, bonded to H and 2 C, and to 2 Mo of the surface; its sort is unchecked against measurements", "r²SCAN": 284.59, "RPBE": 284.58, "PBEsol": 284.68}], "agreement": {"margin": 0.1, "all methods": {"on_each_member's_sign": {"agree": 2, "disagree": 0}, "on_each_pair's_order": {"agree": 1, "disagree": 0}}, "RPBE against r²SCAN": {"on_each_member's_sign": {"agree": 2, "disagree": 0}, "on_each_pair's_order": {"agree": 1, "disagree": 0}, "mean_difference": -0.01, "mean_absolute_difference_as_percent_of_the_mean_size": 0.0, "mean_absolute_difference_in_changes_between_members_as_percent_of_their_mean_size": 0.0}, "PBEsol against r²SCAN": {"on_each_member's_sign": {"agree": 2, "disagree": 0}, "on_each_pair's_order": {"agree": 1, "disagree": 0}, "mean_difference": 0.05, "mean_absolute_difference_as_percent_of_the_mean_size": 0.0, "mean_absolute_difference_in_changes_between_members_as_percent_of_their_mean_size": 21.6}}}, {"quantity": "shift from the substrate's own line, of a surface atom that the species has changed, in eV", "methods_and_checks": ["Plane-wave PAW DFT in VASP 6.6.1, as the difference of total energies with and without a core hole, corrected on a surface for the hole's periodic images. Each functional takes the same structure, which r²SCAN+rVV10 in our DFT code relaxed, mostly from a learned potential's proposal. Each element's binding energies are tied to one measured line, so the functionals' agreement on their size shows little, and it's their changes between members that test them. The runs have a frozen core, and on our test molecules r²SCAN's 2p shifts of Al, Si, P and S were on average 6 to 7% larger than all-electron PySCF's, by up to 0.6 eV, and some metals' were off by as large a share or more. A small shift whose initial- and final-state parts nearly cancel can be off by a larger one. A member with unlike atoms of an element gives the sort that its note names. Unless the quantity names an element, that atom can be of another element from one member to the next, as the one that binds comes first. Outside metals each face has its own zero, its vacuum level, so a change of binding energy between faces includes that of their potentials, and spectra wouldn't show it as it stands. Members can differ in their site and coverage, and their own records have the known errors."], "members": [{"member": "EtSH", "note": "3d5/2 of surface Mo bonded to 10 Mo, and to S of the species; its sort is unchecked against measurements", "r²SCAN": -0.18, "RPBE": -0.19, "PBEsol": -0.19}, {"member": "H₂", "note": "3d5/2 of surface Mo bonded to 2 H and 10 Mo", "r²SCAN": -0.09, "RPBE": -0.11, "PBEsol": -0.12}, {"member": "NH₃", "note": "3d5/2 of surface Mo bonded to 10 Mo, and to N of the species", "r²SCAN": -0.06, "RPBE": -0.09, "PBEsol": -0.09}, {"member": "N₂H₄", "note": "3d5/2 of surface Mo bonded to 10 Mo, and to N of the species", "r²SCAN": -0.12, "RPBE": -0.14, "PBEsol": -0.14}, {"member": "aniline", "note": "3d5/2 of surface Mo bonded to 10 Mo, and to 2 C and N of the species; its sort is unchecked against measurements", "r²SCAN": -0.13, "RPBE": -0.12, "PBEsol": -0.12}], "agreement": {"margin": 0.1, "all methods": {"on_each_member's_sign": {"agree": 3, "disagree": 0, "too_close_to_tell": 2}, "on_each_pair's_order": {"agree": 0, "disagree": 0, "too_close_to_tell": 10}}, "RPBE against r²SCAN": {"on_each_member's_sign": {"agree": 3, "disagree": 0, "too_close_to_tell": 2}, "on_each_pair's_order": {"agree": 0, "disagree": 0, "too_close_to_tell": 10}, "mean_difference": -0.014, "mean_absolute_difference_as_percent_of_the_mean_size": 15.5, "mean_absolute_difference_in_changes_between_members_as_percent_of_their_mean_size": null}, "PBEsol against r²SCAN": {"on_each_member's_sign": {"agree": 3, "disagree": 0, "too_close_to_tell": 2}, "on_each_pair's_order": {"agree": 0, "disagree": 0, "too_close_to_tell": 10}, "mean_difference": -0.016, "mean_absolute_difference_as_percent_of_the_mean_size": 17.2, "mean_absolute_difference_in_changes_between_members_as_percent_of_their_mean_size": null}}}, {"quantity": "N 1s binding energy from the Fermi level, in eV", "methods_and_checks": ["Plane-wave PAW DFT in VASP 6.6.1, as the difference of total energies with and without a core hole, corrected on a surface for the hole's periodic images. Each functional takes the same structure, which r²SCAN+rVV10 in our DFT code relaxed, mostly from a learned potential's proposal. Each element's binding energies are tied to one measured line, so the functionals' agreement on their size shows little, and it's their changes between members that test them. The runs have a frozen core, and on our test molecules r²SCAN's 2p shifts of Al, Si, P and S were on average 6 to 7% larger than all-electron PySCF's, by up to 0.6 eV, and some metals' were off by as large a share or more. A small shift whose initial- and final-state parts nearly cancel can be off by a larger one. A member with unlike atoms of an element gives the sort that its note names. Unless the quantity names an element, that atom can be of another element from one member to the next, as the one that binds comes first. Outside metals each face has its own zero, its vacuum level, so a change of binding energy between faces includes that of their potentials, and spectra wouldn't show it as it stands. Members can differ in their site and coverage, and their own records have the known errors."], "members": [{"member": "NH₃", "note": "1s of N in NH2, bonded to 2 H, and to 2 Mo of the surface", "r²SCAN": 398.01, "RPBE": 398.06, "PBEsol": 398.13}, {"member": "N₂H₄", "note": "1s of N in H3N2, bonded to H and N, and to 2 Mo of the surface", "r²SCAN": 399.25, "RPBE": 399.27, "PBEsol": 399.4}, {"member": "aniline", "note": "1s of N in C6H6N, bonded to H and C, and to 2 Mo of the surface; its sort is unchecked against measurements", "r²SCAN": 398.49, "RPBE": 398.5, "PBEsol": 398.63}], "agreement": {"margin": 0.1, "all methods": {"on_each_member's_sign": {"agree": 3, "disagree": 0}, "on_each_pair's_order": {"agree": 3, "disagree": 0}}, "RPBE against r²SCAN": {"on_each_member's_sign": {"agree": 3, "disagree": 0}, "on_each_pair's_order": {"agree": 3, "disagree": 0}, "mean_difference": 0.0267, "mean_absolute_difference_as_percent_of_the_mean_size": 0.0, "mean_absolute_difference_in_changes_between_members_as_percent_of_their_mean_size": 3.2}, "PBEsol against r²SCAN": {"on_each_member's_sign": {"agree": 3, "disagree": 0}, "on_each_pair's_order": {"agree": 3, "disagree": 0}, "mean_difference": 0.137, "mean_absolute_difference_as_percent_of_the_mean_size": 0.0, "mean_absolute_difference_in_changes_between_members_as_percent_of_their_mean_size": 2.4}}}]}